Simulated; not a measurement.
{"formula": "Na2Co(CO3)2", "space_group": "P-1", "property": "refractive index and optical absorption", "method": {"name": "r²SCAN+U by independent particles, moved to HSE06's gap, without excitons, local fields, phonons or spin–orbit coupling", "program": "dft", "known_error": "We have no test on magnets, and in our tests on 54 other crystals with direct gaps over 1.2 eV, it missed the refractive index measured below the gap by 3% on average."}, "notes": ["In a magnet one shift for all transitions is crude, and those within an ion's own shell, which colour many such crystals, are missing.", "The onsets share the error of HSE06's gap. In our tests on 44 magnetic insulators of 3d metals, HSE06 missed the measured gap, mostly an edge of absorption, by 0.7 eV on average, and was usually too wide.", "The remaining notes are on the crystal's structure and ground state.", "The crystal's structure is within 0.1 Å of space group R-3.", "In our tests on oxides, the gap in r²SCAN with a U missed measured ones by 0.5 eV on average, and was about as often too wide as too narrow.", "r²SCAN+U can choose the wrong magnetic order, or give one to a crystal that really has none.", "With a U, an order of the d orbitals can distort a crystal far more than it really does."], "structure": {"cell": {"a": 4.921, "b": 4.924, "c": 6.124, "alpha": 66.76, "beta": 66.67, "gamma": 60.18}, "sites": [["Na", "2i", 0.1938, 0.1939, 0.4183], ["Co", "1a", 0, 0, 0], ["C", "2i", 0.4099, 0.4112, 0.7706], ["O", "2i", 0.187, 0.3508, 0.7648], ["O", "2i", 0.3013, 0.8105, 0.2347], ["O", "2i", 0.3498, 0.6997, 0.7652]], "relaxed_in": "r²SCAN+U (U = 2.3 eV on Co)", "starting_structure": "a calculated one, made by putting other elements into a structure from the Materials Project or the Crystallography Open Database and relaxing it with the learned potential PET-OMat"}, "values": {"refractive_index_at_long_wavelengths": 1.64, "electronic_permittivity": 2.7, "refractive_index_at_589_nm": 1.66, "refractive_index_at_589_nm_by_polarisation": {"perpendicular to the ab plane": 1.53, "along b": 1.72, "at 30° from a": 1.73}, "birefringence_at_long_wavelengths": 0.185, "birefringence_at_589_nm": 0.197, "abbe_number": 52, "onset_of_direct_absorption_at_1_per_μm_eV": 4.99, "onset_above_band_gap_eV": 0.27, "onset_of_direct_absorption_at_10_per_μm_eV": 6.6, "direct_absorption_at_589_nm_per_μm": 0, "efficiency_of_an_ideal_solar_cell_0.5_μm_thick_by_direct_absorption_percent": 0.0}, "ground_state": {"method": "r²SCAN+U", "program": "dft", "energy_above_hull_meV_per_atom": 3, "magnetic_order": "antiferromagnetic"}, "notes_on_the_results": {"notes": ["Every transition is moved up by 1.27 eV, which makes the least direct gap 4.82 eV, as in HSE06. The band gap in HSE06 is 4.72 eV, and without phonons nothing is absorbed between the two.", "The transition across r²SCAN+U's least direct gap is forbidden or nearly so: its Kane energy 2|p|²/m is under 0.01 eV. The first transition at that point whose mean Kane energy is 1 eV or more lies 2.89 eV higher.", "Some polarisation reaches 1 per μm at 4.92 eV, and at 5.73 eV all of them do, a spread of 0.81 eV. The first polarisation lies at 42° from a and the last at 32° from b, 85° apart. In between, the strongest absorption falls back to 0.80 per μm, at 5.09 eV.", "Up to 12 eV, the mean ε₂, smoothed by 0.1 eV, has a peak of 2.6 at 9.5 eV.", "The remaining notes are on the crystal's structure and ground state.", "The crystal's relaxation began in space group R-3 with 11 atoms in the primitive cell, and didn't keep that symmetry."]}, "run_times": {"this_property": ["HSE06 single point with band energies (22 atoms, 24 k-points, bands at 4 k-points, spin-polarised): 41 s on 16 vCPUs (AMD EPYC).", "r²SCAN+U single point with independent-particle optics (22 atoms, 168 k-points, 84-point k-mesh for the optics, 144 bands, k·p interpolation between the k-points, spin-polarised): 42 s on 16 vCPUs (AMD EPYC).", "r²SCAN+U single point with independent-particle optics (22 atoms, 168 k-points, 1 k-point for the optics, 45 empty bands, spin-polarised): 59 s on 16 vCPUs (AMD EPYC).", "Together these used 38 vCPU-minutes."]}}